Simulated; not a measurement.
{"formula": "Ca2GdRuO6", "space_group": "Pc", "property": "altermagnetism and spin splitting", "method": {"name": "r²SCAN", "program": "dft", "known_error": "Its classing of a given order agreed with a second analysis for all 137 antiferromagnets in our tests, and r²SCAN overstated the largest splitting by 40% in the one metal that we set against photoemission (Yang et al., arXiv:2405.12575)."}, "notes": ["These values belong to the calculated collinear order, which may well not be the real one, and another order would have others.", "The remaining notes are on the crystal's structure and ground state.", "r²SCAN can choose the wrong magnetic order, or give one to a crystal that really has none."], "caution": "The crystal's structure or ground state is in some doubt; see the notes after the results.", "values": {"is_altermagnet": true, "largest_spin_moment_within_a_sphere_μB": 6.85, "wave_type": "d", "mean_splitting_in_the_top_1_eV_of_filled_states_eV": 0.027, "mean_splitting_in_the_bottom_1_eV_of_empty_states_eV": 0.017, "largest_splitting_in_those_filled_states_eV": 0.13, "is_clearly_below_other_sorts_of_order": false, "best_other_order_less_best_altermagnet_meV_per_magnetic_atom": null}, "structure": {"cell": {"a": 5.499, "b": 5.825, "c": 9.692, "beta": 124.65}, "sites": [["Ca", "2a", 0, 0.1897, 0], ["Ca", "2a", 0.2644, 0.2433, 0.7463], ["Gd", "2a", 0.5293, 0.3159, 0.491], ["Ru", "2a", 0.7631, 0.2492, 0.2456], ["O", "2a", 0.1201, 0.1943, 0.4735], ["O", "2a", 0.4191, 0.3079, 0.0183], ["O", "2a", 0.5279, 0.0779, 0.3029], ["O", "2a", 0.6606, 0.4743, 0.819], ["O", "2a", 0.8517, 0.0364, 0.6727], ["O", "2a", 0.9957, 0.4322, 0.1932]], "relaxed_in": "r²SCAN", "starting_structure": "a guess, made by putting other elements into another crystal's structure, and relaxing or resizing it with learned potentials"}, "ground_state": {"method": "r²SCAN", "program": "dft", "energy_above_hull_meV_per_atom": 0, "magnetic_order": "antiferromagnetic"}, "notes_on_the_results": {"notes": ["In the calculated order, Ru spins are parallel out to 5.50 Å, and opposed in all of the Ru–Ru pairs at 5.65 Å and in none at 5.83 Å. In the calculated order, Gd spins are opposed in all of the Gd–Gd pairs at 5.30 Å and in none at 5.50 Å. The real crystal's pattern can be another.", "It is an altermagnet, of d-wave type. No translation or inversion takes one spin's atoms to the other's, but a glide reflection does. So the two spins' bands are split, with a sign that changes across two surfaces through Γ. Of the orders that were searched, the best that isn't an altermagnet came out no higher than it. That compares the best order of each sort on the structure and k-points of the search's rougher runs, and so leaves out what each gains by relaxing. An order that alternates from cell to cell is no altermagnet. For each of the 7 distinct ways to double the cell, the one that is most like this order was also run, with no atom moved from this order's own relaxed structure. The lowest of those, which alternates across the (1 1 −1) planes, lies within 0.5 meV per Gd or Ru atom of it, which is too close to rank.", "The splittings leave out spin–orbit coupling, and are between each band and the same band of the other spin at its k-point. A mean splitting is over a mesh of 251 k-points that is skewed to keep off the planes where symmetry allows no splitting. The largest splitting found in the top 1 eV of the filled states is 0.13 eV, between −0.94 and −0.81 eV from the valence top, at a point near k = (0.27, 0.22, −0.04). Bands are paired in order of energy, which understates a splitting where they cross. Here k is in the reciprocal axes of the conventional cell.", "The remaining notes are on the crystal's structure and ground state.", "Without a U, the gap in r²SCAN of a compound with moments on an open d shell can be several times too narrow.", "The ground state leaves out spin–orbit coupling, which is strong on Ru, and can change or remove the moments, and with them the order and any gap."]}, "run_times": {"this_property": ["r²SCAN single point with band energies (20 atoms, 150 k-points, bands at 125 k-points, spin-polarised): 73 s on 16 vCPUs (Intel Xeon).", "r²SCAN single point, 8 runs (spin-polarised): from 36 s to 2.4 min (both of those: 40 atoms, 48 k-points) on 16 vCPUs, summing to 11 min.", "Together these used 3.3 vCPU-hours."]}}